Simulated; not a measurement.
{"formula": "Y2Cl3", "space_group": "C2/m", "property": "orbital make-up of the electronic states", "method": {"name": "r²SCAN+rVV10, with Löwdin's projections of the states", "program": "our DFT code", "known_error": "In our tests on 61 crystals, our DFT code and VASP agreed within 0.05 eV on a centre and 1 point on a share nine times in ten, but another choice of orbitals often changes a share by 10 to 60% of itself, and typically moves a centre by 0.1 eV, or by 0.3 for an early metal's d and 0.7 for a metal's p."}, "notes": ["Our DFT code projects the states on free atoms' orbitals, made orthogonal by Löwdin's method, and our own script averages over energy, so counts and shares are approximate.", "A shell's centre is the mean energy of the middle 80% of its filled states, over all its element's atoms, and its marks are the means around their 10% and 90% points. Its count includes its share of the bonds, so a formally empty shell has one too.", "Energies are from the valence-band top, and states are counted down to −17 eV. A shell may have gaps between its marks, so its centre is a mean and needn't be a level. Weight in a distant band can pull a mark far out, and the centre too.", "The shares of the highest filled and the lowest empty state are means over any states that are degenerate with them. Those within 0.3 eV can differ, since a flatter band nearby can outweigh that state.", "The rest of the states lies in shells that aren't named, such as most elements' outer s, or in no orbital, as between the atoms. Most metals' empty p shells aren't projected on, so their neighbours' counts and shares take in part of that weight.", "The d shell of Y is wide enough to take in part of the neighbours' states, so its weight in the filled states can be too high."], "caution": "The crystal's structure or ground state is in some doubt; see the notes after the results.", "structure": {"cell": {"a": 15.031, "b": 3.829, "c": 10.038, "beta": 117.7}, "sites": [["Y", "4i", 0.0894, 0, 0.4481], ["Y", "4i", 0.3629, 0, 0.2067], ["Cl", "4i", 0.1581, 0, 0.0111], ["Cl", "4i", 0.2701, 0, 0.3824], ["Cl", "4i", 0.4508, 0, 0.7684]], "relaxed_in": "r²SCAN+rVV10", "starting_structure": "a calculated one from the Materials Project"}, "values": {"filled_shells": {"Y 4d": {"electrons_per_atom": 1.7, "centre_eV": -2.43, "lower_mark_eV": -6.6, "upper_mark_eV": -0.1}, "Cl 3p": {"electrons_per_atom": 5.4, "centre_eV": -5.75, "lower_mark_eV": -7.0, "upper_mark_eV": -4.7}}, "shares_within_0.3_eV_of_the_valence_band_top_percent": {"Y 4d": 81, "Cl 3p": 6, "the rest": 13}, "shares_within_0.3_eV_of_the_conduction_band_bottom_percent": {"Y 4d": 86, "Cl 3p": 6, "the rest": 9}, "shares_of_the_highest_filled_state_percent": {"Y 4d": 83, "Cl 3p": 5, "the rest": 12}, "shares_of_the_lowest_empty_state_percent": {"Y 4d": 85, "Cl 3p": 3, "the rest": 11}}, "ground_state": {"method": "r²SCAN+rVV10", "program": "our DFT code", "energy_above_hull_meV_per_atom": 0, "magnetic_order": "none"}, "notes_on_the_results": {"notes": ["The remaining notes are on the crystal's structure and ground state.", "At its size, the gap in r²SCAN+rVV10 is typically 20 to 40% too narrow, by our tests, and can be under half the real one."]}, "run_times": {"this_property": ["Our DFT code, r²SCAN+rVV10 single point with density of states (10 atoms, 8×8×8 k-mesh, 16×16×16 k-mesh for the density of states): 75 s on 16 vCPUs (AMD EPYC)."]}}